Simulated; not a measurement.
{"formula": "B6O", "space_group": "R-3m", "property": "relaxed structure and ground state", "method": {"name": "PBE", "program": "dft", "in_general": "The crystal is relaxed with density functional theory in a plane-wave PAW code, using PBE, a GGA functional, with spin. DFT starts from a learned potential's guess (PET-MAD or PET-OMat) where that lies near the starting structure, and from the starting structure too where the guess goes far. A few collinear magnetic orders are tried wherever a moment survives, and the relaxation keeps the starting symmetry unless such an order lowers it. All this is at 0 K, for perfectly ordered crystals, without zero-point energy, spin–orbit coupling, a Hubbard U or long-range dispersion forces."}, "structure": {"cell": {"a": 5.391, "c": 12.316}, "sites": [["B", "18h", 0.1103, 0.8897, 0.3874], ["B", "18h", 0.1583, 0.8417, 0.1405], ["O", "6c", 0, 0, 0.122]], "relaxed_in": "PBE", "starting_structure": "a measured one from the Crystallography Open Database", "before_relaxation": {"space_group": "R-3m", "cell": {"a": 5.374, "c": 12.331}, "sites": [["B", "18h", 0.1123, 0.8877, 0.3877], ["B", "18h", 0.152, 0.848, 0.138], ["O", "6c", 0, 0, 0.125]]}}, "values": {"volume_Å3_per_atom": 7.38, "density_g_per_cm3": 2.6, "formation_energy_eV_per_atom": -0.701, "band_gap_eV": 1.88, "least_direct_gap_eV": 1.88, "magnetic_order": "none"}, "measured": ["Measured at an unlisted temperature: a = 5.374 Å and c = 12.331 Å (AIP Conference Proceedings 231, 201, 1991; COD 1540089). The relaxed volume is 0.5% larger. In the measured cell, the relaxed fractional coordinates put every atom within 0.07 Å of its measured place."], "notes_on_the_results": {"notes": ["Relaxed B₆O: space group R-3m, 14 atoms in the primitive cell, 7.38 Å³ per atom, 2.60 g/cm³", "Neighbours: B1 has 6 B (1 at 1.70, 4 at 1.78 and 1 at 1.81 Å). B2 has 1 O at 1.50 Å and 5 B (2 at 1.76, 2 at 1.78 and 1 at 1.81 Å). O has 3 B at 1.50 Å.", "Formation energy: −0.701 eV per atom, from α-rhombohedral B (space group R-3m) and O₂ molecules.", "Magnetism: no moments survive from a start with parallel spins.", "Band gap (PBE): 1.88 eV, direct, at the zone-boundary point k = (0, 0, 1.5). Here k is in the reciprocal axes of the conventional cell."]}, "run_times": {"this_calculation": ["PBE single point, 2 runs (14 atoms): 9 s (108 k-points, spin-polarised) and 10 s (7×7×7 k-mesh) on 4 vCPUs (AMD EPYC).", "PBE relaxation (14 atoms, 108 k-points, 6 steps): 10 s on 4 vCPUs (AMD EPYC).", "PBE single point with band energies, 2 runs (14 atoms, 108 k-points): 5 s (bands at 8 k-points) and 8 s (bands at 66 k-points) on 4 vCPUs (AMD EPYC).", "Together these used 2.8 vCPU-minutes."]}}